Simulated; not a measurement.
{"formula": "Na2Y2HfS6", "space_group": "C2/m", "property": "relaxed structure and formation energy", "method": {"name": "r²SCAN", "program": "dft", "known_error": "On compounds other than oxides and halides in our tests, it missed measured formation enthalpies by 0.06 eV per atom and volumes by 1.6% on average. Its competing phases and elements may have used any of our builds. Put on one zero, their energies agreed within 0.13 meV per atom in nine of ten, but about one magnetic run in fifty ended in another state."}, "notes": ["A learned potential took the relaxation's first steps, and DFT finished it. No distortion of lower symmetry was looked for, except any that an order of spins or orbitals brings, so the crystal may be unstable against one.", "The values with spin–orbit coupling rest on a further run, with no atom moved. All the others leave it out.", "The hull is built from a list of measured and predicted phases of these elements, in the same method. Most of those were relaxed by a learned potential and then loosely by DFT, which in a few left the potential's cell as it was.", "In our tests the cohesive energies of 22 transition metals missed by 0.4 eV per atom on average, and a compound carries its elements' errors in proportion.", "A label such as S1 counts that element's sites, in the structure's order.", "Our list of phases has no other structure of this formula, so none was compared.", "The gap in r²SCAN is typically 20 to 30% too narrow, by our tests."], "values": {"formation_energy_eV_per_atom": -2.043, "energy_above_hull_meV_per_atom": 11, "cohesive_energy_eV_per_atom": 5.18, "band_gap_eV": 2.4, "gap_is_direct": false, "least_direct_gap_eV": 2.71, "density_g_per_cm3": 3.78, "volume_Å3_per_atom": 23.72, "magnetic_order": "none", "formation_energy_with_spin_orbit_eV_per_atom": -2.042, "band_gap_with_spin_orbit_eV": 2.36, "least_direct_gap_with_spin_orbit_eV": 2.71, "dimensions_of_bonding": 3, "is_polar": false, "nearest_neighbours_Å": {"Hf–S": 2.56, "Y–S": 2.72, "Na–S": 2.88}, "neighbours": {"Na": "6 S (4 at 2.88 and 2 at 2.98 Å) [NaS₆ octahedron, angles 79 to 98°]", "Y": "6 S (2 at 2.72, 2 at 2.73 and 2 at 2.74 Å) [YS₆ octahedron, angles 82 to 95°]", "Hf": "6 S (2 at 2.56 and 4 at 2.58 Å) [HfS₆ octahedron]", "S1": "1 Hf at 2.56 Å, 2 Y at 2.73 Å and 2 Na at 2.88 Å", "S2": "1 Hf at 2.58 Å, 2 Y at 2.72 and 2.74 Å and 2 Na at 2.88 and 2.98 Å"}, "shortest_distances_of_other_pairs_Å": {"Y–Y": 3.84, "Na–Na": 3.86, "Y–Hf": 3.87}, "lowest_mixture_of_other_formulas": [{"formula": "Na3Y3HfS8", "space_group": "R-3m", "share_of_atoms": 0.909, "formation_energy_eV_per_atom": -2.078, "structure_is_from": "Alexandria"}, {"formula": "HfS2", "space_group": "P-3m1", "share_of_atoms": 0.091, "formation_energy_eV_per_atom": -1.804, "structure_is_from": "the Materials Project"}], "energy_above_that_mixture_meV_per_atom": 11}, "structure": {"cell": {"a": 6.761, "b": 11.577, "c": 7.036, "beta": 108.66}, "sites": [["Na", "4g", 0, 0.1693, 0], ["Y", "4h", 0, 0.3341, 0.5], ["Hf", "2c", 0, 0, 0.5], ["S", "4i", 0.2378, 0, 0.2813], ["S", "8j", 0.2304, 0.1587, 0.7201]], "relaxed_in": "r²SCAN", "before_relaxation": {"source": "a calculated one from the Alexandria database", "space_group": "C2/m", "cell": {"a": 6.774, "b": 11.594, "c": 7.128, "beta": 108.38}, "sites": [["Na", "4g", 0, 0.1691, 0], ["Y", "4h", 0, 0.334, 0.5], ["Hf", "2c", 0, 0, 0.5], ["S", "4i", 0.2382, 0, 0.2832], ["S", "8j", 0.2295, 0.1585, 0.7181]]}}, "notes_on_the_results": {"notes": ["Through its 6 S, Na shares edges with 3 Na, 4 Y and 2 Hf, and corners with 4 Y and 2 Hf. Through its 6 S, Y shares edges with 4 Na, 3 Y and 3 Hf, and corners with 4 Na. Through its 6 S, Hf shares edges with 4 Na and 6 Y, and corners with 4 Na.", "The formation energy is relative to bcc Na, hcp Y (ferromagnetic in r²SCAN, unlike the real metal; the moments lower that metal by about 40 meV per Y atom), hcp Hf and orthorhombic S₈.", "No moments survive from a start with parallel spins.", "The band gap is indirect, from Γ to the zone-boundary point k = (0, 1, 0). The least direct gap lies at a point near k = (0, 0.85, 0). Here k is in the reciprocal axes of the conventional cell."]}, "run_times": {"relaxation_and_ground_state": ["The learned potential PET-MAD, first guess at the structure, which DFT may not use (11 atoms): 10 s on 4 vCPUs (Intel Xeon).", "r²SCAN single point, 3 runs (11 atoms): from 9 s (3×3×3 k-mesh) to 27 s (160 k-points) on 4 vCPUs (Intel Xeon), summing to 58 s.", "r²SCAN relaxation (11 atoms, 32 k-points, 4 steps): 8 s on 4 vCPUs (AMD EPYC).", "r²SCAN single point with band energies, 3 runs (11 atoms, 32 k-points): from 6 s (bands at 18 k-points) to 25 s (bands at 68 k-points) on 4 vCPUs, summing to 43 s.", "r²SCAN+SOC single point with band energies (11 atoms, 3×3×3 k-mesh, bands at 12 k-points): 14 s on 16 vCPUs (Intel Xeon).", "Together these used 12 vCPU-minutes."]}}